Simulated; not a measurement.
{"formula": "La2AuGe", "space_group": "P2_1/m", "property": "electric field gradients and quadrupole couplings", "method": {"name": "r²SCAN", "program": "dft", "known_error": "These runs use the DFT code's usual PAW data, as the ground state did."}, "notes": ["The gradients are for atoms at rest. Vzz is the tensor's principal value of largest size. A coupling is the size of eQVzz/h, for the isotope's tabulated quadrupole moment Q (Stone, IAEA, INDC(NDS)-0833, 2021). A site's number counts its element's sites in the structure's order.", "Spin–orbit coupling is left out, which can move the gradients at and beside Au. In our tests it moved some heavy elements' by next to nothing, and Bi's in Bi₂Se₃ by over half.", "The gradients are those of the magnetic state, whose order, uneven filling of the orbitals or slight distortion can give a site a gradient or an asymmetry that the structure's symmetry forbids. Where it makes a site's atoms differ, the largest is given. An NQR line leaves out the hyperfine field of that order, which would split it."], "caution": "Some of these results are doubtful; see the notes after them.", "structure": {"cell": {"a": 6.199, "b": 4.525, "c": 8.608, "beta": 112.33}, "sites": [["La", "2e", 0.207, 0.25, 0.4262], ["La", "2e", 0.7033, 0.25, 0.9321], ["Au", "2e", 0.1283, 0.25, 0.7934], ["Ge", "2e", 0.6274, 0.25, 0.2929]], "relaxed_in": "r²SCAN", "starting_structure": "a calculated one from the Alexandria database"}, "values": {"sites": {"La1": {"Vzz_1e21_V_per_m2": 3.31, "asymmetry": 0.03, "isotope": "139La", "quadrupole_coupling_size_MHz": 16.5, "highest_NQR_line_MHz": 3.53}, "La2": {"Vzz_1e21_V_per_m2": -2.84, "asymmetry": 0.62, "isotope": "139La", "quadrupole_coupling_size_MHz": 14.1, "highest_NQR_line_MHz": 2.91}, "Au": {"Vzz_1e21_V_per_m2": 27.8, "asymmetry": 0.58, "Vzz_axis": "at 89° to its shortest bond (to Ge)", "isotope": "197Au", "quadrupole_coupling_size_MHz": 367, "highest_NQR_line_MHz": 194}, "Ge": {"Vzz_1e21_V_per_m2": -4.44, "asymmetry": 0.38, "isotope": "73Ge", "quadrupole_coupling_size_MHz": 21.0, "highest_NQR_line_MHz": 3.46}}}, "ground_state": {"method": "r²SCAN", "program": "dft", "energy_above_hull_meV_per_atom": 49, "magnetic_order": "ferromagnetic", "kind_of_order_is_decided_in_this_method": false}, "notes_on_the_results": {"notes": ["By Löwdin's projections in the DFT code, Au's d orbitals hold 9.56 electrons, and dxy + dx²−y² − (dxz + dyz)/2 − dz² is −0.02, with z along the axis of Vzz. These counts move charge from anions to cations, so they compare only between sites with like neighbours, and to about 0.03 electron. A positive imbalance makes Vzz more positive, but uneven p orbitals, which aren't counted, often outweigh it.", "The gradient at Au is less sure than the known error says. Those of linear gold(I) were 11 to 38% too small, and those of square-planar gold(III) up to 1.9 mm/s off, most of all where the measured one is near zero.", "At La1, La2 and Ge, a coarser mesh of k-points may change the gradient by up to a quarter, or by 0.04 × 10²¹ V/m² where it is small.", "The remaining notes are on the crystal's structure and ground state.", "Learned potentials relaxed some other structures of this formula and put them higher, and DFT didn't calculate them, so one may still be lower.", "The magnetic order is undecided, since the lowest states are too close to rank with confidence. DFT often gives a metal weak moments that the real one lacks, so this one's may not be real."]}, "run_times": {"this_property": ["r²SCAN single point with electric field gradients (8 atoms, 1,728 k-points, spin-polarised): 3.0 min on 16 vCPUs (Intel Xeon).", "r²SCAN single point with electric field gradients on a coarser k-mesh as a check (8 atoms, 880 k-points, spin-polarised): 2.7 min on 16 vCPUs (Intel Xeon).", "r²SCAN single point (8 atoms, 384 k-points, spin-polarised): 62 s on 16 vCPUs (AMD EPYC).", "Together these used 1.8 vCPU-hours."]}}